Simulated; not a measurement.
{"formula": "Sr5Se7", "space_group": "P-1", "property": "electronic permittivity and Born charges", "method": {"name": "HSE06 perturbation theory, with the ions held, on the structure from r²SCAN+rVV10", "program": "dft", "known_error": "In our tests of HSE06 on 19 crystals without moments, the electronic permittivity was typically 2% from the measured one, and at worst 35% too low."}, "notes": ["The indices and the reflectance, at normal incidence, hold well below the gap and above the vibrations, and the polarisability is by Clausius and Mossotti's relation. A single permittivity is a mean over directions, and the single index and the reflectance follow from the mean electronic permittivity. The principal indices are listed lowest first, and the birefringence is their spread.", "Tensors have x along a and y in the plane of a and b, and a Born tensor is that of the atom at its site's listed position, with a row for each direction of the field. An element's sites are numbered in the structure's order.", "The structure's stability wasn't tested in HSE06.", "The remaining notes are on the crystal's structure and ground state.", "The gap in r²SCAN+rVV10 is typically 20 to 30% too narrow, by our tests."], "caution": "Some of these results are doubtful; see the notes after them.", "values": {"electronic_permittivity": 4.99, "refractive_index": 2.23, "principal_refractive_indices": [2.093, 2.098, 2.488], "birefringence": 0.395, "reflectance_below_the_gap": 0.146, "electronic_polarisability_Å3_per_formula_unit": 51.4, "electronic_permittivity_tensor": [[4.58, -0.19, 0.52], [-0.19, 4.61, -0.54], [0.52, -0.54, 5.78]], "born_charges_e": [{"site": "Sr1", "mean": 2.54, "tensor": [[2.42, 0.19, 0.11], [-0.17, 2.57, -0.13], [0.1, 0.69, 2.62]]}, {"site": "Sr2", "mean": 2.34, "tensor": [[2.35, -0.04, -0.1], [-0.08, 2.47, 0.2], [0.02, 0.2, 2.21]]}, {"site": "Sr3", "mean": 2.37, "tensor": [[2.4, -0.13, -0.01], [0.05, 2.45, 0.14], [0.04, -0.36, 2.25]]}, {"site": "Se1", "mean": -2.33, "tensor": [[-2.36, 0.03, -0.03], [0.04, -2.28, 0.19], [-0.02, 0.19, -2.35]]}, {"site": "Se2", "mean": -2.44, "tensor": [[-2.08, 0.12, -0.16], [0.03, -2.44, 0.14], [-0.12, 0.21, -2.81]]}, {"site": "Se3", "mean": -1.41, "tensor": [[-1.55, 0, -0.32], [0.1, -1.21, -0.25], [-0.42, -0.25, -1.46]]}, {"site": "Se4", "mean": -0.96, "tensor": [[-1.15, -0.07, 0.55], [-0.04, -1.42, -0.25], [0.44, -0.24, -0.32]]}]}, "structure": {"cell": {"a": 4.536, "b": 8.583, "c": 10.202, "alpha": 84.48, "beta": 76.47, "gamma": 77.69}, "sites": [["Sr", "1a", 0, 0, 0], ["Sr", "2i", 0.0318, 0.2476, 0.5854], ["Sr", "2i", 0.3081, 0.5711, 0.8193], ["Se", "1h", 0.5, 0.5, 0.5], ["Se", "2i", 0.1223, 0.6612, 0.125], ["Se", "2i", 0.3299, 0.1635, 0.1624], ["Se", "2i", 0.3999, 0.0128, 0.3681]], "relaxed_in": "r²SCAN+rVV10", "starting_structure": "a calculated one from the Alexandria database"}, "ground_state": {"method": "r²SCAN+rVV10", "program": "dft", "energy_above_hull_meV_per_atom": 121, "magnetic_order": "none"}, "notes_on_the_results": {"notes": ["Those differ slightly, which adds to the error of any difference between the runs, and can by itself fail a check.", "The field's k-mesh was a little too coarse. So HSE06's response is corrected by two thirds of the change that r²SCAN shows from that mesh to a converged one, since HSE06's electronic permittivity changed by about that share in our tests. Uncorrected, the mean electronic permittivity is 4.88."]}, "run_times": {"this_property": ["HSE06 single point (12 atoms, 16 k-points): 31 s on 16 vCPUs (Intel Xeon).", "HSE06 DFPT permittivity and Born charges with their ground state (12 atoms, 16 k-points): 19 min on 32 vCPUs (Intel Xeon).", "r²SCAN DFPT permittivity and Born charges with their ground state (12 atoms, 16 k-points): 83 s on 16 vCPUs (Intel Xeon).", "r²SCAN DFPT permittivity and Born charges with their ground state (12 atoms, 48 k-points, further k-points of its own for the field's response): 2.3 min on 16 vCPUs (Intel Xeon).", "Together these used 11 vCPU-hours."]}}